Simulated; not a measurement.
{"formula": "Ca2YGaO", "space_group": "P4/mmm", "property": "electric field gradients and quadrupole couplings", "method": {"name": "r²SCAN", "program": "dft", "known_error": "In our tests on 74 crystals, 83 quadrupole couplings of various elements lay typically 10% from the measured ones, and within 25% four times in five, though small ones can be far off."}, "notes": ["The gradients are for atoms at rest. Vzz is the tensor's principal value of largest size. A coupling is the size of eQVzz/h, for the isotope's tabulated quadrupole moment Q (Stone, IAEA, INDC(NDS)-0833, 2021)."], "caution": "Some of these results are doubtful; see the notes after them.", "values": {"sites": {"Ca": {"Vzz_1e21_V_per_m2": -2.79, "asymmetry": 0.48, "isotope": "43Ca", "quadrupole_coupling_size_MHz": 2.75, "highest_NQR_line_MHz": 0.575}, "Y": {"Vzz_1e21_V_per_m2": -3.25, "asymmetry": 0.0}, "Ga": {"Vzz_1e21_V_per_m2": -0.28, "asymmetry": 0.0, "Vzz_axis": "along c", "isotope": "69Ga", "quadrupole_coupling_size_MHz": 1.15, "highest_NQR_line_MHz": 0.575}, "O": {"Vzz_1e21_V_per_m2": 1.48, "asymmetry": 0.0, "isotope": "17O", "quadrupole_coupling_size_MHz": 0.916, "highest_NQR_line_MHz": 0.275}}}, "structure": {"cell": {"a": 4.687, "c": 4.797}, "sites": [["Ca", "2e", 0, 0.5, 0.5], ["Y", "1a", 0, 0, 0], ["Ga", "1c", 0.5, 0.5, 0], ["O", "1b", 0, 0, 0.5]], "relaxed_in": "r²SCAN", "starting_structure": "a calculated one from the Alexandria database"}, "ground_state": {"method": "r²SCAN", "program": "dft", "energy_above_hull_meV_per_atom": 32, "magnetic_order": "none"}, "notes_on_the_results": {"notes": ["By Löwdin's projections, Ga's p orbital along the axis of Vzz holds 0.99 electrons, and the two across it 0.95 each on average. These counts move charge from anions to cations, so they compare only between sites with like neighbours, and to about 0.03 electron. In our tests an imbalance of under 0.2 electron followed the gradient poorly.", "At Ca, Y and O, a coarser mesh of k-points may change the gradient by up to a quarter, or by 0.04 × 10²¹ V/m² where it is small.", "The remaining notes are on the crystal's structure and ground state.", "The ground state's bands, in r²SCAN, touch or overlap only slightly, and that functional can close a real gap."]}, "run_times": {"this_property": ["r²SCAN single point with electric field gradients, 2 runs (5 atoms): 13 s (1,764 k-points) and 25 s (3,718 k-points) on 4 vCPUs (AMD EPYC).", "r²SCAN single point (5 atoms, 864 k-points): 13 s on 4 vCPUs (AMD EPYC).", "Together these used 3.4 vCPU-minutes."]}}